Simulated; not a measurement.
{"formula": "Ba2YCu2F11", "space_group": "P3_2", "property": "magnetic ground state among collinear orders", "method": {"name": "r²SCAN", "program": "dft", "known_error": "On insulators without a U in our tests, it told rightly whether a magnet has a net moment or is an antiferromagnet in 124 of 135, missed measured ordered moments by 0.4 μB on average, and gave an order to 9 of 22 that really have none. Its competing phases and elements may have used any of our builds. Put on one zero, their energies agreed within 0.13 meV per atom in nine of ten, but about one magnetic run in fifty ended in another state."}, "notes": ["The moments are spins alone, and a site's is that within a sphere whose radius is about 0.4 of its atom's shortest bond.", "A label such as Cu1 counts that element's sites, in the structure's order."], "caution": "Some of these results are doubtful; see the notes after them.", "structure": {"cell": {"a": 7.73, "c": 13.413}, "sites": [["Ba", "3a", -0.0163, 0.127, 0], ["Ba", "3a", 0.516, 0.2141, 0.8009], ["Y", "3a", 0.2106, 0.5606, 0.2418], ["Cu", "3a", 0.0655, 0.4121, 0.7456], ["Cu", "3a", 0.3391, 0.2885, 0.5725], ["F", "3a", 0.0275, 0.2805, 0.3219], ["F", "3a", -0.0079, 0.3743, 0.1336], ["F", "3a", 0.058, 0.5287, 0.594], ["F", "3a", 0.0806, 0.1567, 0.521], ["F", "3a", 0.0716, 0.7794, 0.0414], ["F", "3a", 0.1206, 0.486, 0.9121], ["F", "3a", 0.3149, 0.6378, 0.4145], ["F", "3a", 0.2971, 0.1407, 0.1268], ["F", "3a", 0.3672, 0.3452, 0.945], ["F", "3a", 0.4603, 0.3726, 0.4382], ["F", "3a", 0.5924, 0.3568, 0.6206]], "relaxed_in": "r²SCAN", "starting_structure": "a calculated one from the Materials Project"}, "values": {"magnetic_order": "ferrimagnetic", "kind_of_order_is_decided_in_this_method": true, "net_moment_μB_per_formula_unit": 0.0, "site_moments_μB": {"Cu1": 0.76, "Cu2": -0.75, "F4": -0.06, "F7": 0.04, "F8": 0.06, "F11": -0.06}, "list_of_orders": [{"order": "the ground state's order (spins opposed in all of the Cu1–Cu2 pairs at 3.29 Å, all at 3.58 Å and none of the Cu1–Cu1 pairs at 5.68 Å)", "energy_meV_per_magnetic_atom": -9.2}, {"order": "spins opposed in 1/3 of the Cu1–Cu2 pairs at 3.29 Å, all at 3.58 Å and 2/3 of the Cu1–Cu1 pairs at 5.68 Å", "energy_meV_per_magnetic_atom": -8.5}, {"order": "spins opposed in none of the Cu1–Cu2 pairs at 3.29 Å, all at 3.58 Å and all of the Cu1–Cu1 pairs at 5.68 Å", "energy_meV_per_magnetic_atom": -8.2}, {"order": "parallel spins", "energy_meV_per_magnetic_atom": 0}]}, "ground_state": {"method": "r²SCAN", "program": "dft", "energy_above_hull_meV_per_atom": 56}, "notes_on_the_results": {"notes": ["By their coarse meshes of k-points, the list's energies can be several meV off.", "The crystal's relaxation moved far from the starting structure.", "Started from a learned potential's guess instead, DFT relaxes the crystal into another form, with space group P3_2 and 14.24 Å³ per atom, which is 5 meV per atom lower. That form is ferrimagnetic, with moments of up to 0.76 μB within atomic spheres.", "Its opposed Cu moments are equal, as in an antiferromagnet, and it counts as ferrimagnetic only because no symmetry relates their sites. Spins are opposed in all of the Cu1–Cu2 pairs at 3.29 Å and in all at 3.58 Å.", "This is the lowest state found from 19 collinear starts. The list's distances and energies, per Cu, are from rougher runs with fewer k-points, on the structure relaxed from parallel spins. With the full k-points, and relaxed only where that promised a gain, this state lies 9.2 meV per Cu below parallel spins. Relaxing this order promised next to no gain, so its structure is the one to which the parallel start relaxed. The list leaves out further states, from −6.4 up.", "Without a U, the gap in r²SCAN of a compound with moments on an open d shell can be several times too narrow."]}}